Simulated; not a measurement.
{"formula": "La2Ni16Al", "space_group": "R3m", "property": "orbital make-up of the electronic states", "method": {"name": "r²SCAN, with Löwdin's projections of the states", "program": "our DFT code", "known_error": "In our tests on 61 crystals, our DFT code and VASP agreed within 0.05 eV on a centre and 1 point on a share nine times in ten, but another choice of orbitals often changes a share by 10 to 60% of itself, and typically moves a centre by 0.1 eV, or by 0.3 for an early metal's d and 0.7 for a metal's p."}, "notes": ["Our DFT code projects the states on free atoms' orbitals, made orthogonal by Löwdin's method, and our own script averages over energy, so counts and shares are approximate.", "A shell's centre is the mean energy of the middle 80% of its filled states, over all its element's atoms, and its marks are the means around their 10% and 90% points. Its count includes its share of the bonds, so a formally empty shell has one too.", "Energies are from the Fermi level, and states are counted down to −12 eV, or −17 for La 5d and Al 3p. A shell may have gaps between its marks, so its centre is a mean and needn't be a level. Weight in a distant band can pull a mark far out, and the centre too.", "Densities of states are of both spins, and are converged to about 5%, except beside narrow peaks and in dips. Those at the Fermi level are averaged over about 0.1 eV, so beside a steep edge they take in its tail.", "The rest of the states lies in shells that aren't named, such as most elements' outer s, or in no orbital, as between the atoms. Most metals' empty p shells aren't projected on, so their neighbours' counts and shares take in part of that weight.", "The d shell of La is wide enough to take in part of the neighbours' states, so its weight in the filled states and at the Fermi level can be too high.", "The f shell of La is empty in the free atom, so its count is mixed in from other states, and its weight in the filled states and at the Fermi level depends much on the projection.", "The remaining notes are on the crystal's structure and ground state.", "r²SCAN can give a metal moments that are too large, or that the real one lacks, and can choose the wrong order."], "values": {"filled_shells": {"La 5d": {"electrons_per_atom": 2.5, "centre_eV": -2.91, "lower_mark_eV": -5.3, "upper_mark_eV": -1.0}, "La 4f": {"electrons_per_atom": 0.2, "centre_eV": -1.87, "lower_mark_eV": -3.8, "upper_mark_eV": -0.5}, "Ni 3d": {"electrons_per_atom": 8.8, "centre_eV": -2.04, "lower_mark_eV": -3.8, "upper_mark_eV": -0.6}, "Al 3p": {"electrons_per_atom": 2.4, "centre_eV": -4.51, "lower_mark_eV": -6.8, "upper_mark_eV": -1.8}}, "states_at_the_fermi_level_per_eV_per_atom": 0.97, "mean_states_per_eV_per_atom_in_ranges_from_the_fermi_level": {"−1.5 to 0 eV": 1.97, "−0.3 to 0 eV": 1.0, "0 to 0.3 eV": 0.95, "0 to 1.5 eV": 0.59}, "shares_at_the_fermi_level_percent": {"Ni 3d": 86, "La 5d": 3, "Al 3p": 1, "the rest": 9}, "states_at_the_fermi_level_per_eV_per_atom_of_its_element": {"La 5d": 0.29, "La 4f": 0.044, "Ni 3d": 0.99, "Al 3p": 0.22}}, "structure": {"cell": {"a": 8.343, "c": 12.158}, "sites": [["La", "3a", 0, 0, 0], ["La", "3a", 0, 0, 0.3106], ["Ni", "3a", 0, 0, 0.5517], ["Ni", "9b", 0.1629, 0.8371, 0.8276], ["Ni", "9b", 0.1679, 0.8321, 0.4851], ["Ni", "9b", 0.1694, 0.8306, 0.1413], ["Ni", "18c", 0.0443, 0.3774, 0.3173], ["Al", "3a", 0, 0, 0.7411]], "relaxed_in": "r²SCAN", "starting_structure": "a calculated one from the Alexandria database"}, "ground_state": {"method": "r²SCAN", "program": "our DFT code", "energy_above_hull_meV_per_atom": 39, "magnetic_order": "ferromagnetic"}, "notes_on_the_results": {"notes": ["Within 1.5 eV of the Fermi level the density of states, per eV and atom and averaged over about 0.1 eV, is highest (2.67) at −1.10 eV. Within 1.5 eV of the Fermi level it is lowest (0.38) at +1.00 eV."]}, "run_times": {"this_property": ["Our DFT code, r²SCAN single point with density of states (19 atoms, 6×6×6 k-mesh, 11×11×11 k-mesh for the density of states, spin-polarised): 7.7 min on 16 vCPUs (Intel Xeon)."]}}